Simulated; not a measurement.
{"formula": "NbNiP2", "space_group": "Pnma", "property": "electric field gradients and quadrupole couplings", "method": {"name": "r²SCAN", "program": "our DFT code", "known_error": "In our tests on 74 crystals, 83 quadrupole couplings of various elements lay typically 10% from the measured ones, and within 25% four times in five, though small ones can be far off."}, "notes": ["The gradients are for atoms at rest. Vzz is the tensor's principal value of largest size. A coupling is the size of eQVzz/h, for the isotope's tabulated quadrupole moment Q (Stone, IAEA, INDC(NDS)-0833, 2021). A site's number counts its element's sites in the structure's order.", "The gradient at Ni is less sure than the known error says. In our repeats of gradients over 0.3 × 10²¹ V/m² that passed our other checks, our DFT code's and VASP's sizes differed by over a quarter at 17 of 48 sites of Ni and 12 of 44 of Ir, against 4% of all others.", "The remaining notes are on the crystal's structure and ground state.", "A real form can lie above another if it is made at high pressure or temperature. DFT can also misrank two forms, as r²SCAN puts rutile above anatase, and hcp Co above bcc."], "caution": "Some of these results are doubtful; see the notes after them.", "values": {"sites": {"Nb": {"Vzz_1e21_V_per_m2": -2.13, "asymmetry": 0.87, "Vzz_axis": "at 51° to its shortest bond (to P)", "isotope": "93Nb", "quadrupole_coupling_size_MHz": 16.5, "highest_NQR_line_MHz": 2.57}, "Ni": {"Vzz_1e21_V_per_m2": -2.68, "asymmetry": 0.67, "isotope": "61Ni", "quadrupole_coupling_size_MHz": 10.5, "highest_NQR_line_MHz": 5.63}, "P1": {"Vzz_1e21_V_per_m2": 3.73, "asymmetry": 0.06}, "P2": {"Vzz_1e21_V_per_m2": 5.47, "asymmetry": 0.77}}}, "structure": {"cell": {"a": 5.393, "b": 3.339, "c": 12.187}, "sites": [["Nb", "4c", 0.0142, 0.25, 0.1702], ["Ni", "4c", 0.017, 0.25, 0.4147], ["P", "4c", 0.1375, 0.25, 0.6901], ["P", "4c", 0.1949, 0.25, 0.9633]], "relaxed_in": "r²SCAN", "starting_structure": "a measured one from the Crystallography Open Database"}, "ground_state": {"method": "r²SCAN", "program": "our DFT code", "energy_above_hull_meV_per_atom": 11, "magnetic_order": "none"}, "notes_on_the_results": {"notes": ["By Löwdin's projections, Nb's d orbitals hold 4.45 electrons, and dxy + dx²−y² − (dxz + dyz)/2 − dz² is −0.11, with z along the axis of Vzz. These counts move charge from anions to cations, so they compare only between sites with like neighbours, and to about 0.03 electron. A positive imbalance makes Vzz more positive, but uneven p orbitals, which aren't counted, often outweigh it.", "At Ni, P1 and P2, a coarser mesh of k-points may change the gradient by up to a quarter, or by 0.04 × 10²¹ V/m² where it is small.", "Where the asymmetry is near 1, Vzz's sign and axis say little.", "The remaining notes are on the crystal's structure and ground state.", "The crystal lies 11 meV per atom above another structure of this formula, one built by analogy with a form of WNiP₂, in space group P6_3/mmc."]}, "run_times": {"this_property": ["Our DFT code, r²SCAN single point with electric field gradients, 2 runs (16 atoms): 12 s (864 k-points) and 20 s (396 k-points) on 16 vCPUs.", "Our DFT code, r²SCAN single point (16 atoms, 396 k-points): 10 s on 16 vCPUs (AMD EPYC).", "Together these used 11 vCPU-minutes."]}}